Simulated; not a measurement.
{"formula": "GaAl2P3", "space_group": "Cc", "property": "point defect", "of": {"defect": "P vacancy", "site": ["P", "4a", 0.3749, 0.4168, 0.1252]}, "method": {"name": "r²SCAN supercell at one k-point, searched from several starting structures in PBEsol, corrected for its size, and set against HSE06's band edges", "program": "VASP 6.6.1, with our DFT code for the band edges and the permittivity, and pydefect 0.10.1 for the correction", "known_error": "Seven anion vacancies' levels were 0.6 eV from measured ones on average; formation energies were 0.5 eV off for Schottky and Frenkel pairs, nearly all in halides, and a like calculation of neutral oxygen vacancies was 0.8 eV off."}, "notes": ["Charges from +3 to −3 were calculated, in a supercell of 48 atoms whose images lie 10.2 Å apart. There, at one mean-value k-point, away from Γ, VASP relaxed 21 defect structures with PBEsol, and then, with r²SCAN, the best at each charge that the defect held. A relaxation stops, often at its first step in the second functional, once it is predicted to gain under 4 meV more in the first or 8 meV in the second, and that gain is counted. One that runs out of steps may have up to 50 meV left. The size correction (after Kumagai and Oba) uses a static permittivity of 10.1. Of three sites it is on the one that is lowest at a charge of +3, by 0.22 and 0.23 eV in PBEsol. Its other charges were started only there, and on another site its levels may differ.", "The remaining notes are on the crystal's structure and ground state.", "The gap in r²SCAN is typically 20 to 30% too narrow, by our tests."], "caution": "Some of these results are doubtful; see the notes after them.", "structure": {"cell": {"a": 6.702, "b": 11.606, "c": 6.701, "beta": 109.48}, "sites": [["Ga", "4a", 0, 0.083, 0], ["Al", "4a", 0.0002, 0.2499, 0.5001], ["Al", "4a", 0.4996, 0.0834, 0.5], ["P", "4a", 0.3749, 0.4168, 0.1252], ["P", "4a", 0.3752, 0.2503, 0.6251], ["P", "4a", 0.3749, 0.0834, 0.125]], "relaxed_in": "r²SCAN", "starting_structure": "a calculated one from the Alexandria database"}, "values": {"host_band_gap_eV": 2.29, "stable_charges": [3, 1, 0, -1], "further_charges_may_be_stable": true, "transition_levels": [{"charges": "+3/+1", "above_valence_band_eV": 0.38, "below_conduction_band_eV": 1.91}, {"charges": "+1/0", "above_valence_band_eV": 1.43, "below_conduction_band_eV": 0.86}, {"charges": "0/-1", "above_valence_band_eV": 1.53, "below_conduction_band_eV": 0.76}], "formation_energy_with_fermi_level_at_valence_band_top_eV": {"+3": 1.11, "+2": 1.53, "+1": 1.86, "0": 3.29, "-1": 4.82, "-2": 7.14, "-3": 9.62}, "formation_energy_with_fermi_level_in_mid_gap_eV": 3.0, "growth_for_these_energies": {"favours_the_defect": "most", "chemical_potentials_from_elements_at_0_K_eV": {"P": -1.05}, "in_equilibrium_with": ["elemental Ga", "solid GaP from the Materials Project"]}, "opposite_growth": {"chemical_potentials_from_elements_at_0_K_eV": {"P": 0.0}, "in_equilibrium_with": ["elemental P"], "adds_to_formation_energy_eV": 1.05}, "unpaired_electrons": {"+3": 0, "+1": 0, "0": 1, "-1": 0}, "capture_of_a_carrier": {"charge_before": 0, "captures": "hole", "zero_phonon_line_eV": 1.43, "relaxation_energy_eV": 0.52, "mean_phonon_energy_meV": 22, "huang_rhys_factor": 23.0, "classical_barrier_to_nonradiative_capture_eV": 0.41, "emission_peak_if_radiative_eV": 0.92, "emission_width_at_300_K_eV": 0.4}}, "ground_state": {"method": "r²SCAN", "program": "our DFT code", "energy_above_hull_meV_per_atom": 3, "magnetic_order": "none"}, "notes_on_the_results": {"notes": ["Aligned by the mean electrostatic potential, HSE06's valence-band top lies 0.30 eV below r²SCAN's, and its conduction-band bottom 0.07 eV above r²SCAN's, whose gap is 1.93 eV with the supercell's settings. Unless it is said below, a deep level stays put while those edges move, so its depth changes by that edge's shift.", "The level (+3/+1) takes more than one electron at once, but there the charge +2 lies 0.05 eV higher, so near that a negative U isn't shown.", "At a charge of +3, its 2 nearest Ga (at first 2.37 Å away) move about 0.55 Å outwards, and its 2 nearest Al (at first 2.37 Å away) move about 0.55 Å outwards. At a charge of +1, its 2 nearest Ga (at first 2.37 Å away) move by up to 0.4 Å outwards and 0.3 Å inwards, and its 2 nearest Al (at first 2.37 Å away) move about 0.1 Å inwards. At a charge of 0, with one unpaired electron and 36% of the atoms' spin on one Ga, its 2 nearest Ga (at first 2.37 Å away) move about 0.2 Å inwards, and its 2 nearest Al (at first 2.37 Å away) move about 0.2 Å inwards. At a charge of −1, its 2 nearest Ga (at first 2.37 Å away) move about 0.3 Å inwards, and its 2 nearest Al (at first 2.37 Å away) move about 0.3 Å inwards.", "At a charge of −3 it or the atoms near it can rearrange, but the best such structure that was found misses being stable by 0.22 eV where it comes nearest: one Al atom nearby moves 1.1 Å towards the site, and then has 2 Ga at 2.64 to 2.72 Å, 3 P at 2.65 to 2.70 Å and 1 Al at 2.66 Å.", "These energies put the crystal 3 meV per atom above its competing phases of other formulas, which is within the functional's error, so it is taken as level with them, which narrows the chemical potentials' range or fixes them.", "At a charge of 0 the defect can capture a hole from the valence-band top, which frees 1.43 eV. The atoms then move, by 5.8 amu^½ Å in mass-weighted distance, and give 0.52 eV to phonons, so the emission peaks at 0.92 eV. Of that relaxation, 0.05 eV is the correction for the cell's size, mostly for the ions' polarisation beyond it. The motion and its forces are only those within the cell. By the forces that set off that motion, the phonons' mean energy is 22 meV, and so the Huang–Rhys factor is 23. That makes the band 0.25 eV wide at half its height in the cold, and 0.40 eV at 300 K. The two states' parabolas cross 0.41 eV up, which is the classical barrier to capture without light. Any error in HSE06's gap passes into these energies. Stiff modes rule the phonons' mean energy, so the Huang–Rhys factor is a lower bound. In our tests in GaN, this method's emission peaks were 0.15 to 0.9 eV too low.", "The size correction reaches 2.2 eV, so the energy at a charge of −3 is less sure. The charge 0 is stable by only 0.05 eV, which is within this method's error, so it may not be stable at all. Only the nearest neighbours are listed, so longer bonds may be left out."]}, "run_times": {"this_property": ["Our DFT code, r²SCAN single point (12 atoms, 36 k-points): 8 s on 4 vCPUs (AMD EPYC).", "Our DFT code, HSE06 single point with band energies (12 atoms, 36 k-points, bands at 2 k-points): 63 s on 16 vCPUs (AMD EPYC).", "Our DFT code, r²SCAN single point with band energies (12 atoms, 84 k-points, bands at 4 k-points): 11 s on 4 vCPUs (AMD EPYC).", "Our DFT code, r²SCAN DFPT Γ-point phonons, permittivity and Born charges with their ground state (12 atoms, 4×4×4 k-mesh, 6×6×6 k-mesh for the density and further k-points of its own for the field's response): 83 s on 16 vCPUs (AMD EPYC).", "pydefect, finite-size charge corrections, 26 runs: 2 to 3 s each on 4 vCPUs, summing to 58 s.", "Its runs, timed or not, include those on the perfect crystal, and any on an element, but not those behind its hull of competing phases."]}}